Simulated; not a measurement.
{"formula": "Na2MnGe2Se6", "space_group": "I4/mcm", "property": "the band gap as a Kohn–Sham gap plus an explicit derivative discontinuity", "method": {"name": "the GLLB-SC potential, starting from the crystal as relaxed in r²SCAN+rVV10", "program": "GPAW 26.7.0", "run_in": "GLLB-SC", "in_general": "Kuisma and colleagues' potential (2010) models exact exchange, and jumps when an electron is added. It runs self-consistently on the ground state's structure, in any antiferromagnetic order, without spin–orbit coupling. Against measured gaps (Tran and Blaha's list, 2017), at measured cells, ours err by 0.35 eV without bias for 29 common s–p semiconductors. They average 0.8 eV too high for 19 wide-gap insulators, and 0.9 too low for four copper(I) compounds. GPAW gives the levels and the discontinuity, and our own scripts find the band edges. Any check in JDFTx uses pseudopotentials from an atomic solver of our own, since it can't read GPAW's files.", "caveats": ["GLLB-SC is erratic for antiferromagnets. In our tests Fe₂O₃'s gap lay 2.8 eV over the measured one, and those of MnO, Cr₂O₃, CoO and NiO 0.3 to 1.3 under."]}, "notes": ["GLLB-SC is erratic for antiferromagnets. In our tests Fe₂O₃'s gap lay 2.8 eV over the measured one, and those of MnO, Cr₂O₃, CoO and NiO 0.3 to 1.3 under. Where a second program found a gap too, that differed from GPAW's by up to 0.9 eV."], "structure": {"cell": {"a": 7.745, "c": 18.98}, "sites": [["Na", "8f", 0, 0, 0.1116], ["Mn", "4b", 0, 0.5, 0.25], ["Ge", "8g", 0, 0.5, 0.0848], ["Se", "8h", 0.1639, 0.6639, 0], ["Se", "16l", 0.1712, 0.6712, 0.3411]], "relaxed_in": "r²SCAN+rVV10", "starting_structure": "a measured one from the Crystallography Open Database"}, "values": {"band_gap_in_GLLB-SC_in_eV": 2.7, "excess_of_the_least_direct_gap_over_the_band_gap_in_GLLB-SC_in_eV": 0.04}, "notes_on_the_results": {"notes": ["Band gap in GLLB-SC, by GPAW, on the structure and in the magnetic order that r²SCAN+rVV10 gave: 2.70 eV, indirect. The least direct gap is 2.75 eV. That is in the zone of the magnetic cell, which is twice as large as the crystal's primitive cell and folds its bands.", "The Kohn–Sham levels lie 1.91 eV apart, and the derivative discontinuity raises the empty ones by 0.79 eV.", "Band gap in r²SCAN+rVV10 itself, by our DFT code in the ground state: 1.57 eV, indirect.", "Moments within atomic spheres in GLLB-SC: Mn 4.62 μB (r²SCAN+rVV10 has 4.29)."]}, "run_times": {"this_calculation": ["GPAW, GLLB-SC ground state and band-edge search (44 atoms, 18 k-points, spin-polarised): 2.6 h on 16 vCPUs (AMD EPYC)."]}}